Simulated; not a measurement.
{"formula": "ZrNiRuIn", "space_group": "F-43m", "property": "Mössbauer parameters", "of": {"nucleus": "99Ru"}, "method": {"name": "r²SCAN", "program": "dft", "known_error": "In our tests its isomer shifts missed 11 measured ones by 0.06 mm/s on average, of a range of 1.9."}, "notes": ["The parameters are for atoms at rest. Velocities are for the γ ray of 89.4 keV.", "The hyperfine field rests on the calculated magnetic order, leaves out its orbital and dipolar parts, which can be as large, and isn't given as a value. In our tests on two oxides, with parallel spins, it was 0.9 and 2.9 times the measured one.", "The isomer shift is against Ru metal, from the density at the nucleus by a straight line that is fitted to the measured shifts of 11 sites. Four of those are complex ions, which we calculated in salts of our own choice."], "caution": "The crystal's structure or ground state is in some doubt; see the notes after the results.", "values": {"sites": {"Ru": {"isomer_shift_mm_per_s": -0.31, "quadrupole_coupling_mm_per_s": 0, "contact_hyperfine_field_T": null}}}, "structure": {"cell": {"a": 6.389}, "sites": [["Zr", "4a", 0, 0, 0], ["Ni", "4c", 0.25, 0.25, 0.25], ["Ru", "4d", 0.75, 0.75, 0.75], ["In", "4b", 0.5, 0.5, 0.5]], "relaxed_in": "r²SCAN", "starting_structure": "a calculated one from the Open Quantum Materials Database"}, "ground_state": {"method": "r²SCAN", "program": "dft", "energy_above_hull_meV_per_atom": 80, "magnetic_order": "ferromagnetic", "kind_of_order_is_decided_in_this_method": false}, "notes_on_the_results": {"notes": ["At Ru the calculation gives a contact hyperfine field of +34.6 T, counted as positive along the crystal's net spin moment.", "By Löwdin's projections, Ru's d orbitals hold 7.57 electrons. These counts move charge from anions to cations, so they compare only between sites with like neighbours, and to about 0.03 electron.", "The remaining notes are on the crystal's structure and ground state.", "The magnetic order is undecided, since the lowest states are too close to rank with confidence. DFT often gives a metal weak moments that the real one lacks, so this one's may not be real."]}, "run_times": {"this_property": ["r²SCAN single point with electric field gradients (4 atoms, 25×25×25 k-mesh, spin-polarised): 2.0 min on 16 vCPUs (Intel Xeon).", "r²SCAN single point with electric field gradients (4 atoms, 18×18×18 k-mesh, spin-polarised): 2.3 min on 4 vCPUs (Intel Xeon).", "r²SCAN single point (4 atoms, 3,456 k-points, spin-polarised): 1.7 min on 4 vCPUs (Intel Xeon).", "Together these used 48 vCPU-minutes."]}}